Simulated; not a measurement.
{"formula": "HfNi14Ga", "space_group": "P4/mmm", "property": "orbital make-up of the electronic states", "method": {"name": "r²SCAN, with Löwdin's projections of the states", "program": "our DFT code", "known_error": "In our tests on 61 crystals, our DFT code and VASP agreed within 0.05 eV on a centre and 1 point on a share nine times in ten, but another choice of orbitals often changes a share by 10 to 60% of itself, and typically moves a centre by 0.1 eV, or by 0.3 for an early metal's d and 0.7 for a metal's p."}, "notes": ["Our DFT code projects the states on free atoms' orbitals, made orthogonal by Löwdin's method, and our own script averages over energy, so counts and shares are approximate.", "A shell's centre is the mean energy of the middle 80% of its filled states, over all its element's atoms, and its marks are the means around their 10% and 90% points. Its count includes its share of the bonds, so a formally empty shell has one too.", "Energies are from the Fermi level, and states are counted down to −12 eV, or −17 for Hf 5d, Ga 4s and Ga 4p. A shell may have gaps between its marks, so its centre is a mean and needn't be a level. Weight in a distant band can pull a mark far out, and the centre too.", "Densities of states are of both spins, and are converged to about 5%, except beside narrow peaks and in dips. Those at the Fermi level are averaged over about 0.1 eV, so beside a steep edge they take in its tail.", "The rest of the states lies in shells that aren't named, such as most elements' outer s, or in no orbital, as between the atoms. Most metals' empty p shells aren't projected on, so their neighbours' counts and shares take in part of that weight.", "These states are calculated without spin–orbit coupling, which would split Hf 5d.", "The remaining notes are on the crystal's structure and ground state.", "r²SCAN can give a metal moments that are too large, or that the real one lacks, and can choose the wrong order."], "caution": "The crystal's structure or ground state is in some doubt; see the notes after the results.", "values": {"filled_shells": {"Hf 5d": {"electrons_per_atom": 3.3, "centre_eV": -3.4, "lower_mark_eV": -5.5, "upper_mark_eV": -1.1}, "Ni 3d": {"electrons_per_atom": 8.8, "centre_eV": -2.2, "lower_mark_eV": -4.1, "upper_mark_eV": -0.7}, "Ga 4s": {"electrons_per_atom": 1.3, "centre_eV": -7.83, "lower_mark_eV": -9.6, "upper_mark_eV": -3.3}, "Ga 4p": {"electrons_per_atom": 2.7, "centre_eV": -4.32, "lower_mark_eV": -6.8, "upper_mark_eV": -1.6}}, "states_at_the_fermi_level_per_eV_per_atom": 1.08, "mean_states_per_eV_per_atom_in_ranges_from_the_fermi_level": {"−1.5 to 0 eV": 1.76, "−0.3 to 0 eV": 1.0, "0 to 0.3 eV": 1.08, "0 to 1.5 eV": 0.55}, "shares_at_the_fermi_level_percent": {"Ni 3d": 90, "Hf 5d": 2, "Ga 4p": 1, "the rest": 6}, "states_at_the_fermi_level_per_eV_per_atom_of_its_element": {"Hf 5d": 0.31, "Ni 3d": 1.11, "Ga 4s": 0.035, "Ga 4p": 0.22}}, "structure": {"cell": {"a": 5.025, "c": 7.111}, "sites": [["Hf", "1a", 0, 0, 0], ["Ni", "1b", 0, 0, 0.5], ["Ni", "1d", 0.5, 0.5, 0.5], ["Ni", "2e", 0, 0.5, 0.5], ["Ni", "2f", 0, 0.5, 0], ["Ni", "8r", 0.2538, 0.2538, 0.262], ["Ga", "1c", 0.5, 0.5, 0]], "relaxed_in": "r²SCAN", "starting_structure": "a calculated one from the Alexandria database"}, "ground_state": {"method": "r²SCAN", "program": "our DFT code", "energy_above_hull_meV_per_atom": 63, "magnetic_order": "ferromagnetic", "kind_of_order_is_decided_in_this_method": false}, "notes_on_the_results": {"notes": ["Within 1.5 eV of the Fermi level the density of states, per eV and atom and averaged over about 0.1 eV, is highest (2.79) at the lower end of that range. Within 1.5 eV of the Fermi level it is lowest (0.33) at +1.00 eV.", "The remaining notes are on the crystal's structure and ground state.", "The magnetic order is undecided, since the lowest states are too close to rank with confidence."]}, "run_times": {"this_property": ["Our DFT code, r²SCAN single point with density of states (16 atoms, 245 k-points, 1,521-point k-mesh for the density of states, spin-polarised): 2.3 min on 16 vCPUs (Intel Xeon)."]}}